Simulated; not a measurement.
{"formula": "Ti2RuIr", "space_group": "P4/mmm", "property": "electric field gradients and quadrupole couplings", "method": {"name": "r²SCAN", "program": "dft", "known_error": "These runs use's own PAW data, which differ from the ground state's."}, "notes": ["The gradients are for atoms at rest. Vzz is the tensor's principal value of largest size. A coupling is the size of eQVzz/h, for the isotope's tabulated quadrupole moment Q (Stone, IAEA, INDC(NDS)-0833, 2021).", "Spin–orbit coupling is left out, which can move the gradients at and beside Ir. In our tests it moved some heavy elements' by next to nothing, and Bi's in Bi₂Se₃ by over half."], "caution": "Some of these results are doubtful; see the notes after them.", "values": {"sites": {"Ti": {"Vzz_1e21_V_per_m2": 0.55, "asymmetry": 0.82, "isotope": "49Ti", "quadrupole_coupling_size_MHz": 3.3, "highest_NQR_line_MHz": 0.656}, "Ru": {"Vzz_1e21_V_per_m2": 2.02, "asymmetry": 0.0, "isotope": "101Ru", "quadrupole_coupling_size_MHz": 22.4, "highest_NQR_line_MHz": 6.73}, "Ir": {"Vzz_1e21_V_per_m2": 8.97, "asymmetry": 0.0, "Vzz_axis": "along c", "isotope": "191Ir", "quadrupole_coupling_size_MHz": 177, "highest_NQR_line_MHz": 88.5}}}, "structure": {"cell": {"a": 4.287, "c": 3.184}, "sites": [["Ti", "2e", 0, 0.5, 0.5], ["Ru", "1a", 0, 0, 0], ["Ir", "1c", 0.5, 0.5, 0]], "relaxed_in": "r²SCAN", "starting_structure": "a calculated one from the Open Quantum Materials Database"}, "ground_state": {"method": "r²SCAN", "program": "dft", "energy_above_hull_meV_per_atom": 31, "magnetic_order": "none"}, "notes_on_the_results": {"notes": ["By Löwdin's projections in the DFT code, Ir's d orbitals hold 7.99 electrons, and dxy + dx²−y² − (dxz + dyz)/2 − dz² is −0.09, with z along the axis of Vzz. These counts move charge from anions to cations, so they compare only between sites with like neighbours, and to about 0.03 electron. A positive imbalance makes Vzz more positive, but uneven p orbitals, which aren't counted, often outweigh it.", "The gradient at Ir is less sure than the known error says.", "At Ti and Ru, a coarser mesh of k-points may change the gradient by up to a quarter, or by 0.04 × 10²¹ V/m² where it is small.", "Where the asymmetry is near 1, Vzz's sign and axis say little.", "The remaining notes are on the crystal's structure and ground state.", "The crystal's relaxation began in space group Cmmm with 8 atoms in the primitive cell, and ended within 0.03 Å of the higher symmetry of space group P4/mmm."]}, "run_times": {"this_property": ["r²SCAN single point with electric field gradients (4 atoms, 16,900 k-points): 2.3 min on 4 vCPUs (Intel Xeon).", "r²SCAN single point with electric field gradients on a coarser k-mesh as a check (4 atoms, 6,656 k-points): 62 s on 4 vCPUs (Intel Xeon).", "r²SCAN single point (4 atoms, 3,388 k-points): 22 s on 4 vCPUs (Intel Xeon).", "Together these used 15 vCPU-minutes."]}}